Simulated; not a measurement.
{"formula": "Ti3Sb", "space_group": "Pm-3n", "property": "magnetic ordering temperature, exchange couplings and magnons", "method": {"name": "r²SCAN linear response, with a classical Monte Carlo", "program": "The DFT code and UppASD 6.0.2"}, "notes": ["The spins are turned slightly, with all the electrons free to relax, and the energy is mapped on E = −Σ J e·e over pairs of unit vectors, so a positive J favours parallel spins.", "The Curie–Weiss temperature is much rougher than an ordering temperature, and can have the wrong sign where couplings compete.", "A coupling's neighbours are the number of such pairs that an atom of its first site has, on average.", "The values leave out spin–orbit coupling.", "The remaining notes are on the crystal's structure and ground state.", "r²SCAN can give a metal moments that are too large, or that the real one lacks, and can choose the wrong order."], "caution": "Some of these results are doubtful; see the notes after them.", "structure": {"cell": {"a": 5.227}, "sites": [["Ti", "6c", 0.25, 0, 0.5], ["Sb", "2a", 0, 0, 0]], "relaxed_in": "r²SCAN", "starting_structure": "a measured one from the Crystallography Open Database"}, "values": {"curie_temperature_K": 177, "mean_field_temperature_K": 227, "curie_weiss_temperature_K": 227, "model_keeps_the_order": true, "magnon_bandwidth_meV": 251, "spin_wave_stiffness_meV_Å2": 153, "exchange_stiffness_pJ_per_m": 2.2, "mean_spins_with_what_they_induce_μB": {"Ti": 0.86}, "chief_couplings": [{"pair": "Ti–Ti", "distance_Å": 2.61, "neighbours": 2, "J_meV": -3.28}, {"pair": "Ti–Ti", "distance_Å": 3.2, "neighbours": 8, "J_meV": 3.51}, {"pair": "Ti–Ti", "distance_Å": 4.89, "neighbours": 16, "J_meV": 2.75}, {"pair": "Ti–Ti", "distance_Å": 5.23, "neighbours": 2, "J_meV": -7.43}, {"pair": "Ti–Ti", "distance_Å": 5.23, "neighbours": 4, "J_meV": -0.09}, {"pair": "Ti–Ti", "distance_Å": 5.84, "neighbours": 4, "J_meV": 1.96}, {"pair": "Ti–Ti", "distance_Å": 5.84, "neighbours": 4, "J_meV": -0.05}, {"pair": "Ti–Ti", "distance_Å": 6.13, "neighbours": 8, "J_meV": 1.15}, {"pair": "Ti–Ti", "distance_Å": 7.84, "neighbours": 2, "J_meV": 4.0}, {"pair": "Ti–Ti", "distance_Å": 7.84, "neighbours": 8, "J_meV": 0.02}]}, "ground_state": {"method": "r²SCAN", "program": "dft", "energy_above_hull_meV_per_atom": 0, "magnetic_order": "ferromagnetic"}, "notes_on_the_results": {"notes": ["In this calculation it is a metal. The moment on Sb (0.16 μB) counts as induced, and not as a spin. Induced moments are by Hirshfeld's partitioning.", "All of one atom's couplings add up to: Ti +58.6 meV. The model fades them out between 12 and 24 Å, and each sum is of the faded ones, though the chief couplings are given whole.", "In the model this order is stable against every small turn, so no spiral, canting or other order lies lower.", "Moments this small change their size as they turn, which the model leaves out, so the temperatures may be wrong by a factor of two or more. Couplings that oppose this order cancel 48% of those that favour it. The Monte Carlo's figure is sensitive to errors in that share.", "The magnons are from linear spin-wave theory without anisotropy. The higher magnons would be broadened by the electrons' spin flips. The model holds these small moments at a fixed size, so its magnons may be far off.", "The response is on a k-mesh of 686 points, with a smearing of 0.1 eV.", "A metal's distant couplings converge slowly. In our test on 142 metals of up to 16 atoms, by the force theorem, a k-mesh 1.5 times as fine, with the couplings faded out by 36 Å, changed the mean-field temperature by a median 1%. It changed those stiffnesses and magnon speeds that we would give as values by a median 3%, and one in ten by over 14%, and it reversed the order's stability against small turns in 9 of the metals.", "The remaining notes are on the crystal's structure and ground state.", "Learned potentials relaxed some other structures of this formula and put them higher, and DFT didn't calculate them, so one may still be lower."]}, "run_times": {"this_property": ["r²SCAN single point (8 atoms, 5×5×5 k-mesh, spin-polarised, light settings): 4 s on 4 vCPUs (AMD EPYC).", "r²SCAN single point with exchange couplings (8 atoms, 686 k-points, spin-polarised): 9.1 min on 16 vCPUs (Intel Xeon).", "UppASD, classical Heisenberg Monte Carlo temperature scan with the model's ground state and spin waves (6 spins and 7,362 couplings per cell, supercells of some thousands of spins): 8.5 min on 4 vCPUs (AMD EPYC).", "Together these used 3.0 vCPU-hours."]}}